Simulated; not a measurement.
{"formula": "MnSb2S4", "space_group": "Pnma", "property": "band gap", "method": {"name": "HSE06, without phonons or spin–orbit coupling, but for the values that name the coupling", "program": "dft", "known_error": "In our tests on eight chalcogenides of divalent manganese, HSE06 missed the measured gap by 0.3 eV on average, and was about 1 eV too narrow in the one oxide."}, "notes": ["Whether the gap is direct is judged in the zone of the magnetic cell, which is twice as large as the crystal's primitive cell and folds its bands.", "That is with the moments along c, and is only an estimate, since a magnet's band edges may be other states in the two methods.", "The remaining notes are on the crystal's structure and ground state.", "A real form can lie above another if it is made at high pressure or temperature. DFT can also misrank two forms, as r²SCAN puts rutile above anatase, and hcp Co above bcc.", "A non-collinear magnetic order, of which none was calculated, may be lower.", "r²SCAN can choose the wrong magnetic order, or give one to a crystal that really has none."], "caution": "The crystal's structure or ground state is in some doubt; see the notes after the results.", "values": {"band_gap_eV": 1.64, "gap_type": "indirect", "least_direct_gap_eV": 1.8, "band_gap_with_spin_orbit_eV": 1.61}, "measured": ["Measured on MnSb2S4 (phase not stated): band gap 1.0 eV (600 to 750 K, thermal gap, electrical conductivity)."], "structure": {"cell": {"a": 11.601, "b": 3.811, "c": 14.648}, "sites": [["Mn", "4c", 0.1838, 0.25, 0.1644], ["Sb", "4c", 0.0412, 0.25, 0.6183], ["Sb", "4c", 0.3583, 0.25, 0.4433], ["S", "4c", 0.0744, 0.25, 0.3149], ["S", "4c", 0.1964, 0.25, 0.7284], ["S", "4c", 0.2735, 0.25, 0.007], ["S", "4c", 0.4547, 0.25, 0.5948]], "relaxed_in": "r²SCAN", "starting_structure": "a measured one from the Crystallography Open Database"}, "ground_state": {"method": "r²SCAN", "program": "dft", "energy_above_hull_meV_per_atom": 12, "band_gap_eV": 1.03, "band_gap_with_spin_orbit_eV": 1.0, "magnetic_order": "antiferromagnetic"}, "notes_on_the_results": {"notes": ["The gap with spin–orbit coupling is HSE06's, less the 0.03 eV that the coupling takes from the gap in r²SCAN on this structure.", "The remaining notes are on the crystal's structure and ground state.", "Another structure of this formula, one from the Materials Project in space group C2/m, lies 9 meV per atom below the crystal."]}, "run_times": {"this_property": ["HSE06 single point with band energies (56 atoms, 4 k-points, bands at 2 k-points, spin-polarised): 2.0 min on 32 vCPUs (AMD EPYC)."]}}